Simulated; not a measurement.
{"series": "Crystals in Cmcm with 2 Pd, 2 Sr and 4 X in the primitive cell: Hall coefficients", "what_changes": "the element X, and at times its site or the structure's type", "about": "These values are gathered from the members' own records, and the series may have further members that aren't given here. A pair of members is compared in the methods that have both. The methods disagree on it if two put it in opposite orders, each by more than any stated margin, and it's otherwise too close to tell if one is within that margin. Signs are counted likewise. A percentage is null where the mean size is within the margin. Agreement between methods doesn't show that they're right.", "quantities": [{"quantity": "the mean weak-field Hall coefficient at 295 K, for equal mean free paths, in 1e-10 m³/C", "methods_and_checks": ["Plane-wave PAW DFT, on perfect crystals at zero pressure, some of which may really be disordered, or stable only at another pressure or temperature. The main method is r²SCAN. Every method takes the main one's 0 K lattice. The transport is semiclassical, and the scattering isn't calculated: all states are assumed to have equal paths. The mean is a third of the Hall tensor's trace, and is negative for electrons. Our Hall coefficients missed their lab check, which was fixed beforehand for equal paths. In 15 nonmagnetic compounds at room temperature, two of them silicides and none an aluminide, the main method's differed from the measured ones by a median 59%, with one sign wrong, and 5 of 14 elements' signs were wrong too. For equal times the compounds' differed by 57%, with no sign wrong. With the phonons' own scattering they differed by 39%, with no sign wrong, in the 14 that gave a value. Most of the measurements are of films or were read off figures, and three doubtful ones were left out. Other studies of three of our worst misses, which we looked for only afterwards, differ from those used by up to tenfold and lie nearer to ours, so these figures may overstate our errors up to twofold."], "members": [{"member": "SrMg2Pd (Cmcm)", "note": "In HSE06 the program warned of a possible lower state, with a gap or unpaired spins, though true metals can get that warning too. None was searched for. For a field along at least one axis, the Hall coefficient's sign depends on the scattering. In r²SCAN its bands' parts of the mean Hall coefficient for equal paths nearly cancel, so unequal scattering could change even its sign. In r²SCAN its ρλ differs 2.2-fold between directions, so a polycrystal's Hall coefficient can lie far from this mean.", "r²SCAN": -1.33, "PBEsol": -1.1, "LAK": -1.06, "HSE06": -1.63, "r²SCAN with spin–orbit coupling": -1.26}, {"member": "SrPdCd2 (Cmcm)", "note": "The mean Hall coefficient's sign depends on the scattering: r²SCAN's for equal paths is the opposite of that for equal times, and so may be wrong. In r²SCAN its bands' parts of the mean Hall coefficient for equal paths nearly cancel, so unequal scattering could change even its sign. In r²SCAN its ρλ differs 2.1-fold between directions, so a polycrystal's Hall coefficient can lie far from this mean.", "r²SCAN": -0.071, "PBEsol": -0.287, "LAK": -0.08, "HSE06": -0.258, "r²SCAN with spin–orbit coupling": -0.101}, {"member": "SrPdIn2 (Cmcm)", "note": "In r²SCAN its bands' parts of the mean Hall coefficient for equal paths nearly cancel, so unequal scattering could change even its sign.", "r²SCAN": 1.19, "PBEsol": 0.296, "LAK": 1.17, "HSE06": 1.33, "r²SCAN with spin–orbit coupling": 1.16}, {"member": "SrPdTl2 (Cmcm)", "note": "In HSE06 the program warned of a possible lower state, with a gap or unpaired spins, though true metals can get that warning too. None was searched for. For a field along at least one axis, the Hall coefficient's sign depends on the scattering.", "r²SCAN": -1.56, "PBEsol": -1.52, "LAK": -1.54, "HSE06": -1.24, "r²SCAN with spin–orbit coupling": -1.94}], "agreement": {"margin": 0.05, "all methods": {"on_each_member's_sign": {"agree": 4, "disagree": 0}, "on_each_pair's_order": {"agree": 5, "disagree": 1}}, "PBEsol against r²SCAN": {"on_each_member's_sign": {"agree": 4, "disagree": 0}, "on_each_pair's_order": {"agree": 6, "disagree": 0}, "mean_difference": -0.21, "mean_absolute_difference_as_percent_of_the_mean_size": 33.2, "mean_absolute_difference_in_changes_between_members_as_percent_of_their_mean_size": 38.2}, "LAK against r²SCAN": {"on_each_member's_sign": {"agree": 4, "disagree": 0}, "on_each_pair's_order": {"agree": 6, "disagree": 0}, "mean_difference": 0.0653, "mean_absolute_difference_as_percent_of_the_mean_size": 7.7, "mean_absolute_difference_in_changes_between_members_as_percent_of_their_mean_size": 9.5}, "HSE06 against r²SCAN": {"on_each_member's_sign": {"agree": 4, "disagree": 0}, "on_each_pair's_order": {"agree": 5, "disagree": 1}, "mean_difference": -0.00675, "mean_absolute_difference_as_percent_of_the_mean_size": 22.8, "mean_absolute_difference_in_changes_between_members_as_percent_of_their_mean_size": 23.0}, "r²SCAN with spin–orbit coupling against r²SCAN": {"on_each_member's_sign": {"agree": 4, "disagree": 0}, "on_each_pair's_order": {"agree": 6, "disagree": 0}, "mean_difference": -0.0925, "mean_absolute_difference_as_percent_of_the_mean_size": 12.3, "mean_absolute_difference_in_changes_between_members_as_percent_of_their_mean_size": 14.2}}}, {"quantity": "the mean weak-field Hall coefficient at 295 K, for equal relaxation times, in 1e-10 m³/C", "methods_and_checks": ["Plane-wave PAW DFT, on perfect crystals at zero pressure, some of which may really be disordered, or stable only at another pressure or temperature. The main method is r²SCAN. Every method takes the main one's 0 K lattice. The transport is semiclassical, and the scattering isn't calculated: all states are assumed to have equal times. The mean is a third of the Hall tensor's trace, and is negative for electrons. Our Hall coefficients missed their lab check, which was fixed beforehand for equal paths. In 15 nonmagnetic compounds at room temperature, two of them silicides and none an aluminide, the main method's differed from the measured ones by a median 59%, with one sign wrong, and 5 of 14 elements' signs were wrong too. For equal times the compounds' differed by 57%, with no sign wrong. With the phonons' own scattering they differed by 39%, with no sign wrong, in the 14 that gave a value. Most of the measurements are of films or were read off figures, and three doubtful ones were left out. Other studies of three of our worst misses, which we looked for only afterwards, differ from those used by up to tenfold and lie nearer to ours, so these figures may overstate our errors up to twofold."], "members": [{"member": "SrMg2Pd (Cmcm)", "note": "In HSE06 the program warned of a possible lower state, with a gap or unpaired spins, though true metals can get that warning too. None was searched for. For a field along at least one axis, the Hall coefficient's sign depends on the scattering. In r²SCAN its bands' parts of the mean Hall coefficient for equal paths nearly cancel, so unequal scattering could change even its sign. In r²SCAN its ρλ differs 2.2-fold between directions, so a polycrystal's Hall coefficient can lie far from this mean.", "r²SCAN": -0.015, "PBEsol": 0.074, "LAK": -0.083, "HSE06": -0.316, "r²SCAN with spin–orbit coupling": 0.028}, {"member": "SrPdCd2 (Cmcm)", "note": "The mean Hall coefficient's sign depends on the scattering: r²SCAN's for equal paths is the opposite of that for equal times, and so may be wrong. In r²SCAN its bands' parts of the mean Hall coefficient for equal paths nearly cancel, so unequal scattering could change even its sign. In r²SCAN its ρλ differs 2.1-fold between directions, so a polycrystal's Hall coefficient can lie far from this mean.", "r²SCAN": 1.05, "PBEsol": 0.435, "LAK": 1.0, "HSE06": 0.646, "r²SCAN with spin–orbit coupling": 0.977}, {"member": "SrPdIn2 (Cmcm)", "note": "In r²SCAN its bands' parts of the mean Hall coefficient for equal paths nearly cancel, so unequal scattering could change even its sign.", "r²SCAN": 2.82, "PBEsol": 1.87, "LAK": 2.56, "HSE06": 2.53, "r²SCAN with spin–orbit coupling": 2.71}, {"member": "SrPdTl2 (Cmcm)", "note": "In HSE06 the program warned of a possible lower state, with a gap or unpaired spins, though true metals can get that warning too. None was searched for. For a field along at least one axis, the Hall coefficient's sign depends on the scattering.", "r²SCAN": -0.044, "PBEsol": -0.156, "LAK": -0.224, "HSE06": -0.103, "r²SCAN with spin–orbit coupling": 0.739}], "agreement": {"margin": 0.05, "all methods": {"on_each_member's_sign": {"agree": 2, "disagree": 2}, "on_each_pair's_order": {"agree": 5, "disagree": 1}}, "PBEsol against r²SCAN": {"on_each_member's_sign": {"agree": 2, "disagree": 0, "too_close_to_tell": 2}, "on_each_pair's_order": {"agree": 5, "disagree": 0, "too_close_to_tell": 1}, "mean_difference": -0.397, "mean_absolute_difference_as_percent_of_the_mean_size": 44.9, "mean_absolute_difference_in_changes_between_members_as_percent_of_their_mean_size": 37.5}, "LAK against r²SCAN": {"on_each_member's_sign": {"agree": 2, "disagree": 0, "too_close_to_tell": 2}, "on_each_pair's_order": {"agree": 5, "disagree": 0, "too_close_to_tell": 1}, "mean_difference": -0.139, "mean_absolute_difference_as_percent_of_the_mean_size": 14.2, "mean_absolute_difference_in_changes_between_members_as_percent_of_their_mean_size": 7.7}, "HSE06 against r²SCAN": {"on_each_member's_sign": {"agree": 2, "disagree": 0, "too_close_to_tell": 2}, "on_each_pair's_order": {"agree": 5, "disagree": 0, "too_close_to_tell": 1}, "mean_difference": -0.264, "mean_absolute_difference_as_percent_of_the_mean_size": 26.8, "mean_absolute_difference_in_changes_between_members_as_percent_of_their_mean_size": 10.8}, "r²SCAN with spin–orbit coupling against r²SCAN": {"on_each_member's_sign": {"agree": 2, "disagree": 0, "too_close_to_tell": 2}, "on_each_pair's_order": {"agree": 5, "disagree": 0, "too_close_to_tell": 1}, "mean_difference": 0.161, "mean_absolute_difference_as_percent_of_the_mean_size": 25.7, "mean_absolute_difference_in_changes_between_members_as_percent_of_their_mean_size": 28.9}}}, {"quantity": "the transverse magnetoresistance at 295 K, in 10 T and for a path of 10 nm, in %", "methods_and_checks": ["Plane-wave PAW DFT, on perfect crystals at zero pressure, some of which may really be disordered, or stable only at another pressure or temperature. The main method is r²SCAN. Every method takes the main one's 0 K lattice. The transport is semiclassical, and the scattering isn't calculated: all states are assumed to have equal paths. It's a mean over three axes at right angles, and has no lab check."], "members": [{"member": "SrMg2Pd (Cmcm)", "note": "In HSE06 the program warned of a possible lower state, with a gap or unpaired spins, though true metals can get that warning too. None was searched for.", "r²SCAN": 3.4, "PBEsol": 3.6, "LAK": 3.3, "HSE06": 3.6, "r²SCAN with spin–orbit coupling": 3.4}, {"member": "SrPdCd2 (Cmcm)", "r²SCAN": 2.8, "PBEsol": 2.8, "LAK": 2.8, "HSE06": 2.7, "r²SCAN with spin–orbit coupling": 3.2}, {"member": "SrPdIn2 (Cmcm)", "r²SCAN": 2.6, "PBEsol": 2.8, "LAK": 2.5, "HSE06": 2.8, "r²SCAN with spin–orbit coupling": 3.3}, {"member": "SrPdTl2 (Cmcm)", "note": "In HSE06 the program warned of a possible lower state, with a gap or unpaired spins, though true metals can get that warning too. None was searched for.", "r²SCAN": 3.1, "PBEsol": 3.0, "LAK": 3.1, "HSE06": 3.3, "r²SCAN with spin–orbit coupling": 2.7}], "agreement": {"margin": 0.01, "all methods": {"on_each_member's_sign": {"agree": 4, "disagree": 0}, "on_each_pair's_order": {"agree": 3, "disagree": 3}}, "PBEsol against r²SCAN": {"on_each_member's_sign": {"agree": 4, "disagree": 0}, "on_each_pair's_order": {"agree": 5, "disagree": 0, "too_close_to_tell": 1}, "mean_difference": 0.075, "mean_absolute_difference_as_percent_of_the_mean_size": 4.2, "mean_absolute_difference_in_changes_between_members_as_percent_of_their_mean_size": 40.7}, "LAK against r²SCAN": {"on_each_member's_sign": {"agree": 4, "disagree": 0}, "on_each_pair's_order": {"agree": 6, "disagree": 0}, "mean_difference": -0.05, "mean_absolute_difference_as_percent_of_the_mean_size": 1.7, "mean_absolute_difference_in_changes_between_members_as_percent_of_their_mean_size": 14.8}, "HSE06 against r²SCAN": {"on_each_member's_sign": {"agree": 4, "disagree": 0}, "on_each_pair's_order": {"agree": 5, "disagree": 1}, "mean_difference": 0.125, "mean_absolute_difference_as_percent_of_the_mean_size": 5.9, "mean_absolute_difference_in_changes_between_members_as_percent_of_their_mean_size": 33.3}, "r²SCAN with spin–orbit coupling against r²SCAN": {"on_each_member's_sign": {"agree": 4, "disagree": 0}, "on_each_pair's_order": {"agree": 3, "disagree": 3}, "mean_difference": 0.175, "mean_absolute_difference_as_percent_of_the_mean_size": 12.6, "mean_absolute_difference_in_changes_between_members_as_percent_of_their_mean_size": 137.0}}}]}